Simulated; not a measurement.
{"formula": "Ce4O4S3", "space_group": "Pbam", "property": "a calculation that gave no result", "of": {"calculation": "the spins' linear response", "settings": {"transition": "Curie", "functional": "r2SCAN"}}, "method": {"name": "the spins' linear response, for the crystal as relaxed in r²SCAN", "program": "dft"}, "notes": ["The remaining notes are on the crystal's structure and ground state.", "r²SCAN leaves the 4f electron of trivalent Ce at the Fermi level, which can make an insulator a metal. A partly filled 4f shell has several states in r²SCAN, and a calculation can end in one that is up to 0.1 eV per atom above the lowest.", "Without a U, r²SCAN can turn an insulating oxide or halide with moments into a metal.", "r²SCAN can give a metal moments that are too large, or that the real one lacks, and can choose the wrong order."], "caution": "The crystal's structure or ground state is in some doubt; see the notes after the results.", "structure": {"cell": {"a": 6.852, "b": 14.755, "c": 3.953}, "sites": [["Ce", "4g", 0.2084, 0.3418, 0], ["Ce", "4h", 0.2171, 0.5773, 0.5], ["O", "4g", 0.1188, 0.6221, 0], ["O", "4h", 0.1397, 0.4289, 0.5], ["S", "2a", 0, 0, 0], ["S", "4h", 0.0058, 0.2201, 0.5]], "relaxed_in": "r²SCAN", "starting_structure": "a measured one from the Crystallography Open Database"}, "ground_state": {"method": "r²SCAN", "program": "dft", "energy_above_hull_meV_per_atom": 0, "magnetic_order": "ferrimagnetic", "kind_of_order_is_decided_in_this_method": false}, "notes_on_the_results": {"notes": ["The calculation in r²SCAN gave no ordering temperature. In this calculation the order doesn't hold, since some of its spins turn over or die, so there are no values.", "The remaining notes are on the crystal's structure and ground state.", "The magnetic order is undecided, since the lowest states are too close to rank with confidence."]}, "run_times": {"this_calculation": ["r²SCAN single point (22 atoms, 40 k-points, spin-polarised, light settings): 34 min on 4 vCPUs (AMD EPYC)."]}}